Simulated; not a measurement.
{"formula": "NiPd2B", "space_group": "Pmma", "property": "orbital make-up of the electronic states", "method": {"name": "r²SCAN, with Löwdin's projections of the states", "program": "our DFT code", "known_error": "In our tests on 61 crystals, our DFT code and VASP agreed within 0.05 eV on a centre and 1 point on a share nine times in ten, but another choice of orbitals often changes a share by 10 to 60% of itself, and typically moves a centre by 0.1 eV, or by 0.3 for an early metal's d and 0.7 for a metal's p."}, "notes": ["Our DFT code projects the states on free atoms' orbitals, made orthogonal by Löwdin's method, and our own script averages over energy, so counts and shares are approximate.", "A shell's centre is the mean energy of the middle 80% of its filled states, over all its element's atoms, and its marks are the means around their 10% and 90% points. Its count includes its share of the bonds, so a formally empty shell has one too.", "Energies are from the Fermi level, and states are counted down to −12 eV, or −17 for B 2p. A shell may have gaps between its marks, so its centre is a mean and needn't be a level. Weight in a distant band can pull a mark far out, and the centre too.", "Densities of states are of both spins, and are converged to about 5%, except beside narrow peaks and in dips. Those at the Fermi level are averaged over about 0.1 eV, so beside a steep edge they take in its tail.", "The rest of the states lies in shells that aren't named, such as most elements' outer s, or in no orbital, as between the atoms. Most metals' empty p shells aren't projected on, so their neighbours' counts and shares take in part of that weight."], "values": {"filled_shells": {"Ni 3d": {"electrons_per_atom": 8.8, "centre_eV": -2.17, "lower_mark_eV": -4.7, "upper_mark_eV": -0.6}, "Pd 4d": {"electrons_per_atom": 9.2, "centre_eV": -2.95, "lower_mark_eV": -5.3, "upper_mark_eV": -0.8}, "B 2p": {"electrons_per_atom": 2.5, "centre_eV": -4.87, "lower_mark_eV": -7.0, "upper_mark_eV": -1.8}}, "states_at_the_fermi_level_per_eV_per_atom": 0.44, "mean_states_per_eV_per_atom_in_ranges_from_the_fermi_level": {"−1.5 to 0 eV": 1.38, "−0.3 to 0 eV": 0.67, "0 to 0.3 eV": 0.33, "0 to 1.5 eV": 0.34}, "shares_at_the_fermi_level_percent": {"Pd 4d": 42, "Ni 3d": 31, "B 2p": 11, "the rest": 16}, "states_at_the_fermi_level_per_eV_per_atom_of_its_element": {"Ni 3d": 0.55, "Pd 4d": 0.37, "B 2p": 0.19}}, "structure": {"cell": {"a": 4.72, "b": 2.908, "c": 6.74}, "sites": [["Ni", "2a", 0, 0, 0], ["Pd", "2e", 0.25, 0, 0.3681], ["Pd", "2f", 0.25, 0.5, 0.7283], ["B", "2f", 0.25, 0.5, 0.1425]], "relaxed_in": "r²SCAN", "starting_structure": "a calculated one from the Alexandria database"}, "ground_state": {"method": "r²SCAN", "program": "our DFT code", "energy_above_hull_meV_per_atom": 98, "magnetic_order": "none"}, "notes_on_the_results": {"notes": ["Within 1.5 eV of the Fermi level the density of states, per eV and atom and averaged over about 0.1 eV, is highest (1.94) at −1.05 eV. Within 1.5 eV of the Fermi level it is lowest (0.28) at +0.25 eV."]}, "run_times": {"this_property": ["Our DFT code, r²SCAN single point with density of states (8 atoms, 576 k-points, 3,220-point k-mesh for the density of states): 33 s on 16 vCPUs (Intel Xeon)."]}}